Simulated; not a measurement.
{"formula": "BaSrLaNbO6", "space_group": "P222", "property": "Bader charges", "method": {"name": "r²SCAN, with Bader's analysis of the density", "program": "our DFT code", "known_error": "In our tests on over 100 crystals, our DFT code's and VASP's mean charges of an element differed by 0.01 e in the median, and by about 0.3 e at most, in perchlorates, where our DFT code's match a calculation with all the electrons."}, "notes": ["A Bader charge is not an oxidation state: in a salt it's usually smaller, and in an alloy it also counts how the atoms share the space.", "Our own script averages the atoms' charges, and gives any maximum of the density on a bond between two like atoms of a non-metal or metalloid to those atoms.", "The remaining notes are on the crystal's structure and ground state.", "In a wide-gap oxide of Ti, V, Nb, Ta, Mo or W, the gap in r²SCAN is typically 0 to 15% below the measured edge of absorption, by our tests."], "structure": {"cell": {"a": 8.595, "b": 8.589, "c": 8.534}, "sites": [["Ba", "1a", 0, 0, 0], ["Ba", "1b", 0.5, 0, 0], ["Ba", "1c", 0, 0.5, 0], ["Ba", "1g", 0, 0.5, 0.5], ["Sr", "1d", 0, 0, 0.5], ["Sr", "1e", 0.5, 0.5, 0], ["Sr", "1f", 0.5, 0, 0.5], ["Sr", "1h", 0.5, 0.5, 0.5], ["La", "4u", 0.2519, 0.251, 0.2507], ["Nb", "4u", 0.2533, 0.2488, 0.745], ["O", "4u", 0.0241, 0.2713, 0.7851], ["O", "4u", 0.2036, 0.207, 0.5208], ["O", "4u", 0.2406, 0.022, 0.7927], ["O", "4u", 0.2738, 0.4775, 0.7006], ["O", "4u", 0.2968, 0.2905, 0.9741], ["O", "4u", 0.4795, 0.2244, 0.6972]], "relaxed_in": "r²SCAN", "starting_structure": "a calculated one from the Materials Project"}, "values": {"mean_charges_e": {"Ba": 1.58, "Sr": 1.64, "La": 2.09, "Nb": 2.87, "O": -1.36}, "mean_basin_volumes_Å3": {"Ba": 23.6, "Sr": 17.7, "La": 17.8, "Nb": 8.9, "O": 14.9}}, "ground_state": {"method": "r²SCAN", "program": "our DFT code", "energy_above_hull_meV_per_atom": 38, "magnetic_order": "none"}, "run_times": {"this_property": ["Our DFT code, r²SCAN single point with Bader charges (40 atoms, 54 k-points): 29 s on 16 vCPUs (AMD EPYC)."]}}